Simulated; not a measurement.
{"formula": "YZnInTe3", "space_group": "Pnma", "property": "electronic permittivity and Born charges", "method": {"name": "HSE06 perturbation theory, with the ions held, on the structure from r²SCAN+rVV10", "program": "dft", "known_error": "In our tests of HSE06 on 19 crystals without moments, the electronic permittivity was typically 2% from the measured one, and at worst 35% too low."}, "notes": ["The indices and the reflectance, at normal incidence, hold well below the gap and above the vibrations, and the polarisability is by Clausius and Mossotti's relation. A single permittivity is a mean over directions, and the single index and the reflectance follow from the mean electronic permittivity. The principal indices are listed lowest first, and the birefringence is their spread.", "Tensors have x along a and y in the plane of a and b, and a Born tensor is that of the atom at its site's listed position, with a row for each direction of the field. An element's sites are numbered in the structure's order.", "The structure's stability wasn't tested in HSE06.", "The values leave out spin–orbit coupling.", "The remaining notes are on the crystal's structure and ground state.", "Without spin–orbit coupling, a narrow gap in r²SCAN+rVV10 of a compound of Sb, Te, Hg or Tl can be too wide as well as too narrow."], "caution": "Some of these results are doubtful; see the notes after them.", "values": {"electronic_permittivity": 9.66, "refractive_index": 3.11, "principal_refractive_indices": [3.067, 3.089, 3.167], "birefringence": 0.1, "reflectance_below_the_gap": 0.263, "electronic_polarisability_Å3_per_formula_unit": 32.8, "electronic_permittivity_tensor": [[9.4, 0, 0], [0, 10.0, 0], [0, 0, 9.54]], "born_charges_e": [{"site": "Y", "mean": 3.64, "tensor": [[4.3, 0, -0.81], [0, 4.08, 0], [0.12, 0, 2.56]]}, {"site": "Zn", "mean": 1.84, "tensor": [[1.7, 0, 0.19], [0, 2.13, 0], [0.16, 0, 1.69]]}, {"site": "In", "mean": 2.56, "tensor": [[2.25, 0, 0], [0, 2.72, 0], [-0.2, 0, 2.72]]}, {"site": "Te1", "mean": -2.82, "tensor": [[-2.68, 0, 0.62], [0, -3.17, 0], [0.17, 0, -2.6]]}, {"site": "Te2", "mean": -2.57, "tensor": [[-3.12, 0, 0.23], [0, -2.61, 0], [0.1, 0, -1.97]]}, {"site": "Te3", "mean": -2.66, "tensor": [[-2.44, 0, -1.0], [0, -3.14, 0], [-0.49, 0, -2.39]]}]}, "structure": {"cell": {"a": 11.464, "b": 4.308, "c": 14.998}, "sites": [["Y", "4c", 0.0162, 0.25, 0.2458], ["Zn", "4c", 0.2376, 0.25, 0.7157], ["In", "4c", 0.2739, 0.25, 0.0056], ["Te", "4c", 0.0469, 0.25, 0.6156], ["Te", "4c", 0.264, 0.25, 0.3264], ["Te", "4c", 0.4202, 0.25, 0.6086]], "relaxed_in": "r²SCAN+rVV10", "starting_structure": "a calculated one from the Open Quantum Materials Database"}, "ground_state": {"method": "r²SCAN+rVV10", "program": "dft", "energy_above_hull_meV_per_atom": 36, "magnetic_order": "none"}, "notes_on_the_results": {"notes": ["Those differ slightly, which adds to the error of any difference between the runs, and can by itself fail a check.", "The field's first k-mesh was too coarse, so HSE06's response is from a finer one.", "Where the gap without exact exchange is narrow or closed, as it is here, HSE06's electronic permittivity can be far off."]}, "run_times": {"this_property": ["HSE06 single point (24 atoms, 12 k-points): 63 s on 16 vCPUs (Intel Xeon).", "HSE06 DFPT permittivity and Born charges with their ground state (24 atoms, 12 k-points): 52 min on 32 vCPUs (Intel Xeon).", "r²SCAN DFPT permittivity and Born charges with their ground state (24 atoms, 12 k-points): 7.2 min on 16 vCPUs (Intel Xeon).", "r²SCAN DFPT permittivity and Born charges with their ground state (24 atoms, 40 k-points, 120-point k-mesh for the density and further k-points of its own for the field's response): 6.5 min on 16 vCPUs (Intel Xeon).", "HSE06 DFPT permittivity and Born charges with their ground state (24 atoms, 48 k-points, further k-points of its own for the field's response): 51 min on 32 vCPUs (Intel Xeon).", "Together these used 59 vCPU-hours."]}}